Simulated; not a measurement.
{"series": "XPS shifts: pairs of H in oxygen vacancies in amorphous In–Ga–Zn oxide (In:Ga:Zn = 1:1:2)", "what_changes": "the site", "about": "These values are gathered from the members' own records, and the series may have further members that aren't given here. A pair of members is compared in the methods that have both. The methods disagree on it if two put it in opposite orders, each by more than any stated margin, and it's otherwise too close to tell if one is within that margin. Signs are counted likewise. A percentage is null where the mean size is within the margin. Agreement between methods doesn't show that they're right.", "quantities": [{"quantity": "the change from the perfect film in the mean initial-state shift of the O within 4 Å of the defect at charge 0, in eV", "methods_and_checks": ["Plane-wave PAW DFT in VASP 6.6.1, with the potentials In_d, Ga_d_GW, Zn, O and H, at 450 eV, in a periodic amorphous cell of about 72 metal atoms, made self-consistent at the one k-point (¼, ¼, ¼). Each run begins with a rough one in PBEsol, which in a charged cell gives a BRMIX warning, as it starts from neutral atoms. Every run is a single point at a structure that r²SCAN relaxed in our DFT code, in a cell that a learned potential had quenched. A defect's structure is a minimum from a search about one site. It needn't be the lowest there, nor its charge the stable one. The cell has one defect for about 100 O, and a uniform background cancels any charge. Its O are matched to the perfect film's by the least movement, which also names any vacant site, and a distance from the defect is from the nearest of that site and its H. r²SCAN and LAK are meta-GGAs, and HSE06 is a screened hybrid. A shift is a core electron's binding energy, as XPS sees it, less its element's mean in the perfect cell. An initial-state shift has no hole, and is that of the depth of r²SCAN's 1s level, for the metals too. A shift with the hole comes from the cost in total energy of taking an electron from one atom's O 1s, In 3d, Ga 2p or Zn 2p shell and out of the cell, while the valence electrons relax, without spin, and the atoms and the other core electrons are held. That cost less the 1s level's depth is set against its mean over eight O, or two atoms of that metal, drawn at random from the perfect cell, and the difference is added to the initial-state shift. A defect's cell is aligned with the perfect one on the levels of the half of the atoms that lie furthest from the defect. The atoms described are any hydroxyl's O, the nearest metal to any H on metal and, where electrons are trapped, the nearby metal or pair of metals whose spheres gain most s electrons in r²SCAN. Beside an H, those must also match the metals that hold the electrons in our DFT code. If that leaves no O or no metal, the most changed one is added, which is that within 4 Å whose 1s level the defect moves most, up or down. In, Ga and Zn count as bonded to O within 2.65, 2.35 and 2.5 Å, and to H within 2.45, 2.2 and 2.25, and H to O within 1.3. An initial-state shift can have the wrong sign beside a defect: in our first 450 or so defects, r²SCAN's hole added 0.4 to 1.0 eV at a hydroxyl, and took 0.3 to 1.0 eV from a metal with trapped electrons, 0.2 ± 0.1 from a hydride's metal and 0.1 ± 0.2 from an O beside a vacancy. Beside a charged defect that was alone, with no free carriers, the shifts would be roughly 0.2 eV higher for each positive charge and lower for each negative one, which can be 100% of them, and that isn't added. The few drawn atoms leave the zero of the shifts with a hole unsure by about 0.04 eV, or 8% of a shift of 0.5 eV. In five defects' cells, a cutoff of 600 eV or four k-points moved r²SCAN's shifts by at most 0.01 eV, or 2% of their mean size. Between gases, such shifts were within about 5% of those of PySCF with all electrons, though each metal had only two or three gases. No larger cell was tried, and no second code has repeated a film. Against hydroxyls' measured O 1s shifts in eight crystalline hydroxides and oxyhydroxides, r²SCAN's were 14% (0.16 eV) off on average, mostly too small, which passes our bar of 25%. LAK's and HSE06's were 12% off. In amorphous InGaZnO₄, ZnGa₂O₄ and ZnAl₂O₄, seven separations of O 1s from a metal's line, less the same in that metal's own oxide, were 92% (0.23 eV) off in r²SCAN, which misses that bar, though the sources themselves scatter by 0.1 to 0.3 eV. The shifts of metal–metal bonds in GaSe and InSe had the right sign and were 33% too small, but are too few for a test. No shift at a vacancy or a hydride was checked."], "members": [{"member": "cell 1, site 73", "r²SCAN": 0.02}, {"member": "cell 2, site 126", "note": "Its form leaves a lasting rearrangement of the film.", "r²SCAN": -0.06}, {"member": "cell 3, site 109", "r²SCAN": 0.02}, {"member": "cell 4, site 136", "note": "Its form leaves a lasting rearrangement of the film.", "r²SCAN": 0.01}, {"member": "cell 5, site 81", "r²SCAN": 0.1}, {"member": "cell 6, site 116", "r²SCAN": 0.08}, {"member": "cell 7, site 108", "r²SCAN": 0.01}, {"member": "cell 8, site 133", "r²SCAN": 0.08}]}, {"quantity": "the change from the perfect film in the number of the cell's O with an initial-state shift of over +0.8 eV at charge 0", "methods_and_checks": ["Plane-wave PAW DFT in VASP 6.6.1, with the potentials In_d, Ga_d_GW, Zn, O and H, at 450 eV, in a periodic amorphous cell of about 72 metal atoms, made self-consistent at the one k-point (¼, ¼, ¼). Each run begins with a rough one in PBEsol, which in a charged cell gives a BRMIX warning, as it starts from neutral atoms. Every run is a single point at a structure that r²SCAN relaxed in our DFT code, in a cell that a learned potential had quenched. A defect's structure is a minimum from a search about one site. It needn't be the lowest there, nor its charge the stable one. The cell has one defect for about 100 O, and a uniform background cancels any charge. Its O are matched to the perfect film's by the least movement, which also names any vacant site, and a distance from the defect is from the nearest of that site and its H. r²SCAN and LAK are meta-GGAs, and HSE06 is a screened hybrid. A shift is a core electron's binding energy, as XPS sees it, less its element's mean in the perfect cell. An initial-state shift has no hole, and is that of the depth of r²SCAN's 1s level, for the metals too. A shift with the hole comes from the cost in total energy of taking an electron from one atom's O 1s, In 3d, Ga 2p or Zn 2p shell and out of the cell, while the valence electrons relax, without spin, and the atoms and the other core electrons are held. That cost less the 1s level's depth is set against its mean over eight O, or two atoms of that metal, drawn at random from the perfect cell, and the difference is added to the initial-state shift. A defect's cell is aligned with the perfect one on the levels of the half of the atoms that lie furthest from the defect. The atoms described are any hydroxyl's O, the nearest metal to any H on metal and, where electrons are trapped, the nearby metal or pair of metals whose spheres gain most s electrons in r²SCAN. Beside an H, those must also match the metals that hold the electrons in our DFT code. If that leaves no O or no metal, the most changed one is added, which is that within 4 Å whose 1s level the defect moves most, up or down. In, Ga and Zn count as bonded to O within 2.65, 2.35 and 2.5 Å, and to H within 2.45, 2.2 and 2.25, and H to O within 1.3. An initial-state shift can have the wrong sign beside a defect: in our first 450 or so defects, r²SCAN's hole added 0.4 to 1.0 eV at a hydroxyl, and took 0.3 to 1.0 eV from a metal with trapped electrons, 0.2 ± 0.1 from a hydride's metal and 0.1 ± 0.2 from an O beside a vacancy. Beside a charged defect that was alone, with no free carriers, the shifts would be roughly 0.2 eV higher for each positive charge and lower for each negative one, which can be 100% of them, and that isn't added. The few drawn atoms leave the zero of the shifts with a hole unsure by about 0.04 eV, or 8% of a shift of 0.5 eV. In five defects' cells, a cutoff of 600 eV or four k-points moved r²SCAN's shifts by at most 0.01 eV, or 2% of their mean size. Between gases, such shifts were within about 5% of those of PySCF with all electrons, though each metal had only two or three gases. No larger cell was tried, and no second code has repeated a film. Against hydroxyls' measured O 1s shifts in eight crystalline hydroxides and oxyhydroxides, r²SCAN's were 14% (0.16 eV) off on average, mostly too small, which passes our bar of 25%. LAK's and HSE06's were 12% off. In amorphous InGaZnO₄, ZnGa₂O₄ and ZnAl₂O₄, seven separations of O 1s from a metal's line, less the same in that metal's own oxide, were 92% (0.23 eV) off in r²SCAN, which misses that bar, though the sources themselves scatter by 0.1 to 0.3 eV. The shifts of metal–metal bonds in GaSe and InSe had the right sign and were 33% too small, but are too few for a test. No shift at a vacancy or a hydride was checked."], "members": [{"member": "cell 1, site 73", "r²SCAN": 1.0}, {"member": "cell 2, site 126", "note": "Its form leaves a lasting rearrangement of the film.", "r²SCAN": 1.0}, {"member": "cell 3, site 109", "r²SCAN": 0.0}, {"member": "cell 4, site 136", "note": "Its form leaves a lasting rearrangement of the film.", "r²SCAN": 0.0}, {"member": "cell 5, site 81", "r²SCAN": 1.0}, {"member": "cell 6, site 116", "r²SCAN": -1.0}, {"member": "cell 7, site 108", "r²SCAN": 0.0}, {"member": "cell 8, site 133", "r²SCAN": 0.0}]}, {"quantity": "the change from the perfect film in the mean initial-state shift of the O other than a hydroxyl's within 4 Å of the defect at charge +2, in eV", "methods_and_checks": ["Plane-wave PAW DFT in VASP 6.6.1, with the potentials In_d, Ga_d_GW, Zn, O and H, at 450 eV, in a periodic amorphous cell of about 72 metal atoms, made self-consistent at the one k-point (¼, ¼, ¼). Each run begins with a rough one in PBEsol, which in a charged cell gives a BRMIX warning, as it starts from neutral atoms. Every run is a single point at a structure that r²SCAN relaxed in our DFT code, in a cell that a learned potential had quenched. A defect's structure is a minimum from a search about one site. It needn't be the lowest there, nor its charge the stable one. The cell has one defect for about 100 O, and a uniform background cancels any charge. Its O are matched to the perfect film's by the least movement, which also names any vacant site, and a distance from the defect is from the nearest of that site and its H. r²SCAN and LAK are meta-GGAs, and HSE06 is a screened hybrid. A shift is a core electron's binding energy, as XPS sees it, less its element's mean in the perfect cell. An initial-state shift has no hole, and is that of the depth of r²SCAN's 1s level, for the metals too. A shift with the hole comes from the cost in total energy of taking an electron from one atom's O 1s, In 3d, Ga 2p or Zn 2p shell and out of the cell, while the valence electrons relax, without spin, and the atoms and the other core electrons are held. That cost less the 1s level's depth is set against its mean over eight O, or two atoms of that metal, drawn at random from the perfect cell, and the difference is added to the initial-state shift. A defect's cell is aligned with the perfect one on the levels of the half of the atoms that lie furthest from the defect. The atoms described are any hydroxyl's O, the nearest metal to any H on metal and, where electrons are trapped, the nearby metal or pair of metals whose spheres gain most s electrons in r²SCAN. Beside an H, those must also match the metals that hold the electrons in our DFT code. If that leaves no O or no metal, the most changed one is added, which is that within 4 Å whose 1s level the defect moves most, up or down. In, Ga and Zn count as bonded to O within 2.65, 2.35 and 2.5 Å, and to H within 2.45, 2.2 and 2.25, and H to O within 1.3. An initial-state shift can have the wrong sign beside a defect: in our first 450 or so defects, r²SCAN's hole added 0.4 to 1.0 eV at a hydroxyl, and took 0.3 to 1.0 eV from a metal with trapped electrons, 0.2 ± 0.1 from a hydride's metal and 0.1 ± 0.2 from an O beside a vacancy. Beside a charged defect that was alone, with no free carriers, the shifts would be roughly 0.2 eV higher for each positive charge and lower for each negative one, which can be 100% of them, and that isn't added. The few drawn atoms leave the zero of the shifts with a hole unsure by about 0.04 eV, or 8% of a shift of 0.5 eV. In five defects' cells, a cutoff of 600 eV or four k-points moved r²SCAN's shifts by at most 0.01 eV, or 2% of their mean size. Between gases, such shifts were within about 5% of those of PySCF with all electrons, though each metal had only two or three gases. No larger cell was tried, and no second code has repeated a film. Against hydroxyls' measured O 1s shifts in eight crystalline hydroxides and oxyhydroxides, r²SCAN's were 14% (0.16 eV) off on average, mostly too small, which passes our bar of 25%. LAK's and HSE06's were 12% off. In amorphous InGaZnO₄, ZnGa₂O₄ and ZnAl₂O₄, seven separations of O 1s from a metal's line, less the same in that metal's own oxide, were 92% (0.23 eV) off in r²SCAN, which misses that bar, though the sources themselves scatter by 0.1 to 0.3 eV. The shifts of metal–metal bonds in GaSe and InSe had the right sign and were 33% too small, but are too few for a test. No shift at a vacancy or a hydride was checked."], "members": [{"member": "cell 1, site 73", "r²SCAN": 0.19}, {"member": "cell 2, site 126", "r²SCAN": 0.19}, {"member": "cell 3, site 109", "r²SCAN": 0.17}, {"member": "cell 4, site 136", "note": "Its form leaves a lasting rearrangement of the film.", "r²SCAN": 0.02}, {"member": "cell 5, site 81", "r²SCAN": 0.23}, {"member": "cell 6, site 116", "r²SCAN": 0.22}, {"member": "cell 7, site 108", "r²SCAN": 0.29}, {"member": "cell 8, site 133", "r²SCAN": 0.18}]}, {"quantity": "the change from the perfect film in the number of the cell's O other than a hydroxyl's with an initial-state shift of over +0.8 eV at charge +2", "methods_and_checks": ["Plane-wave PAW DFT in VASP 6.6.1, with the potentials In_d, Ga_d_GW, Zn, O and H, at 450 eV, in a periodic amorphous cell of about 72 metal atoms, made self-consistent at the one k-point (¼, ¼, ¼). Each run begins with a rough one in PBEsol, which in a charged cell gives a BRMIX warning, as it starts from neutral atoms. Every run is a single point at a structure that r²SCAN relaxed in our DFT code, in a cell that a learned potential had quenched. A defect's structure is a minimum from a search about one site. It needn't be the lowest there, nor its charge the stable one. The cell has one defect for about 100 O, and a uniform background cancels any charge. Its O are matched to the perfect film's by the least movement, which also names any vacant site, and a distance from the defect is from the nearest of that site and its H. r²SCAN and LAK are meta-GGAs, and HSE06 is a screened hybrid. A shift is a core electron's binding energy, as XPS sees it, less its element's mean in the perfect cell. An initial-state shift has no hole, and is that of the depth of r²SCAN's 1s level, for the metals too. A shift with the hole comes from the cost in total energy of taking an electron from one atom's O 1s, In 3d, Ga 2p or Zn 2p shell and out of the cell, while the valence electrons relax, without spin, and the atoms and the other core electrons are held. That cost less the 1s level's depth is set against its mean over eight O, or two atoms of that metal, drawn at random from the perfect cell, and the difference is added to the initial-state shift. A defect's cell is aligned with the perfect one on the levels of the half of the atoms that lie furthest from the defect. The atoms described are any hydroxyl's O, the nearest metal to any H on metal and, where electrons are trapped, the nearby metal or pair of metals whose spheres gain most s electrons in r²SCAN. Beside an H, those must also match the metals that hold the electrons in our DFT code. If that leaves no O or no metal, the most changed one is added, which is that within 4 Å whose 1s level the defect moves most, up or down. In, Ga and Zn count as bonded to O within 2.65, 2.35 and 2.5 Å, and to H within 2.45, 2.2 and 2.25, and H to O within 1.3. An initial-state shift can have the wrong sign beside a defect: in our first 450 or so defects, r²SCAN's hole added 0.4 to 1.0 eV at a hydroxyl, and took 0.3 to 1.0 eV from a metal with trapped electrons, 0.2 ± 0.1 from a hydride's metal and 0.1 ± 0.2 from an O beside a vacancy. Beside a charged defect that was alone, with no free carriers, the shifts would be roughly 0.2 eV higher for each positive charge and lower for each negative one, which can be 100% of them, and that isn't added. The few drawn atoms leave the zero of the shifts with a hole unsure by about 0.04 eV, or 8% of a shift of 0.5 eV. In five defects' cells, a cutoff of 600 eV or four k-points moved r²SCAN's shifts by at most 0.01 eV, or 2% of their mean size. Between gases, such shifts were within about 5% of those of PySCF with all electrons, though each metal had only two or three gases. No larger cell was tried, and no second code has repeated a film. Against hydroxyls' measured O 1s shifts in eight crystalline hydroxides and oxyhydroxides, r²SCAN's were 14% (0.16 eV) off on average, mostly too small, which passes our bar of 25%. LAK's and HSE06's were 12% off. In amorphous InGaZnO₄, ZnGa₂O₄ and ZnAl₂O₄, seven separations of O 1s from a metal's line, less the same in that metal's own oxide, were 92% (0.23 eV) off in r²SCAN, which misses that bar, though the sources themselves scatter by 0.1 to 0.3 eV. The shifts of metal–metal bonds in GaSe and InSe had the right sign and were 33% too small, but are too few for a test. No shift at a vacancy or a hydride was checked."], "members": [{"member": "cell 1, site 73", "r²SCAN": 2.0}, {"member": "cell 2, site 126", "r²SCAN": 2.0}, {"member": "cell 3, site 109", "r²SCAN": 1.0}, {"member": "cell 4, site 136", "note": "Its form leaves a lasting rearrangement of the film.", "r²SCAN": 0.0}, {"member": "cell 5, site 81", "r²SCAN": 2.0}, {"member": "cell 6, site 116", "r²SCAN": 0.0}, {"member": "cell 7, site 108", "r²SCAN": 2.0}, {"member": "cell 8, site 133", "r²SCAN": 2.0}]}, {"quantity": "the In 3d shift of the nearest metal to an H on metal at charge 0, with the hole, in eV", "methods_and_checks": ["Plane-wave PAW DFT in VASP 6.6.1, with the potentials In_d, Ga_d_GW, Zn, O and H, at 450 eV, in a periodic amorphous cell of about 72 metal atoms, made self-consistent at the one k-point (¼, ¼, ¼). Each run begins with a rough one in PBEsol, which in a charged cell gives a BRMIX warning, as it starts from neutral atoms. Every run is a single point at a structure that r²SCAN relaxed in our DFT code, in a cell that a learned potential had quenched. A defect's structure is a minimum from a search about one site. It needn't be the lowest there, nor its charge the stable one. The cell has one defect for about 100 O, and a uniform background cancels any charge. Its O are matched to the perfect film's by the least movement, which also names any vacant site, and a distance from the defect is from the nearest of that site and its H. r²SCAN and LAK are meta-GGAs, and HSE06 is a screened hybrid. A shift is a core electron's binding energy, as XPS sees it, less its element's mean in the perfect cell. An initial-state shift has no hole, and is that of the depth of r²SCAN's 1s level, for the metals too. A shift with the hole comes from the cost in total energy of taking an electron from one atom's O 1s, In 3d, Ga 2p or Zn 2p shell and out of the cell, while the valence electrons relax, without spin, and the atoms and the other core electrons are held. That cost less the 1s level's depth is set against its mean over eight O, or two atoms of that metal, drawn at random from the perfect cell, and the difference is added to the initial-state shift. A defect's cell is aligned with the perfect one on the levels of the half of the atoms that lie furthest from the defect. The atoms described are any hydroxyl's O, the nearest metal to any H on metal and, where electrons are trapped, the nearby metal or pair of metals whose spheres gain most s electrons in r²SCAN. Beside an H, those must also match the metals that hold the electrons in our DFT code. If that leaves no O or no metal, the most changed one is added, which is that within 4 Å whose 1s level the defect moves most, up or down. In, Ga and Zn count as bonded to O within 2.65, 2.35 and 2.5 Å, and to H within 2.45, 2.2 and 2.25, and H to O within 1.3. An initial-state shift can have the wrong sign beside a defect: in our first 450 or so defects, r²SCAN's hole added 0.4 to 1.0 eV at a hydroxyl, and took 0.3 to 1.0 eV from a metal with trapped electrons, 0.2 ± 0.1 from a hydride's metal and 0.1 ± 0.2 from an O beside a vacancy. Beside a charged defect that was alone, with no free carriers, the shifts would be roughly 0.2 eV higher for each positive charge and lower for each negative one, which can be 100% of them, and that isn't added. The few drawn atoms leave the zero of the shifts with a hole unsure by about 0.04 eV, or 8% of a shift of 0.5 eV. In five defects' cells, a cutoff of 600 eV or four k-points moved r²SCAN's shifts by at most 0.01 eV, or 2% of their mean size. Between gases, such shifts were within about 5% of those of PySCF with all electrons, though each metal had only two or three gases. No larger cell was tried, and no second code has repeated a film. Against hydroxyls' measured O 1s shifts in eight crystalline hydroxides and oxyhydroxides, r²SCAN's were 14% (0.16 eV) off on average, mostly too small, which passes our bar of 25%. LAK's and HSE06's were 12% off. In amorphous InGaZnO₄, ZnGa₂O₄ and ZnAl₂O₄, seven separations of O 1s from a metal's line, less the same in that metal's own oxide, were 92% (0.23 eV) off in r²SCAN, which misses that bar, though the sources themselves scatter by 0.1 to 0.3 eV. The shifts of metal–metal bonds in GaSe and InSe had the right sign and were 33% too small, but are too few for a test. No shift at a vacancy or a hydride was checked."], "members": [{"member": "cell 1, site 73, In 11 (4 O and 1 H)", "r²SCAN": 0.19, "LAK": 0.21, "HSE06": 0.25}, {"member": "cell 2, site 126, In 17 (4 O and 1 H)", "note": "Its form leaves a lasting rearrangement of the film.", "r²SCAN": 0.3, "LAK": 0.31, "HSE06": 0.34}, {"member": "cell 3, site 109, In 16 (5 O and 1 H)", "r²SCAN": 0.12, "LAK": 0.15, "HSE06": 0.12}, {"member": "cell 4, site 136, In 9 (3 O and 1 H)", "note": "Its form leaves a lasting rearrangement of the film.", "r²SCAN": 0.59, "LAK": 0.54, "HSE06": 0.67}, {"member": "cell 5, site 81, In 10 (4 O and 2 H)", "r²SCAN": 0.12, "LAK": 0.14, "HSE06": 0.14}, {"member": "cell 6, site 116, In 6 (4 O and 1 H)", "r²SCAN": 0.14, "LAK": 0.13, "HSE06": 0.14}, {"member": "cell 8, site 133, In 13 (5 O and 1 H)", "r²SCAN": 0.12, "LAK": 0.12, "HSE06": 0.08}], "agreement": {"margin": 0.05, "all methods": {"on_each_member's_sign": {"agree": 7, "disagree": 0}, "on_each_pair's_order": {"agree": 14, "disagree": 0, "too_close_to_tell": 7}}, "LAK against r²SCAN": {"on_each_member's_sign": {"agree": 7, "disagree": 0}, "on_each_pair's_order": {"agree": 14, "disagree": 0, "too_close_to_tell": 7}, "mean_difference": 0.00286, "mean_absolute_difference_as_percent_of_the_mean_size": 8.9, "mean_absolute_difference_in_changes_between_members_as_percent_of_their_mean_size": 17.4}, "HSE06 against r²SCAN": {"on_each_member's_sign": {"agree": 7, "disagree": 0}, "on_each_pair's_order": {"agree": 14, "disagree": 0, "too_close_to_tell": 7}, "mean_difference": 0.0229, "mean_absolute_difference_as_percent_of_the_mean_size": 15.2, "mean_absolute_difference_in_changes_between_members_as_percent_of_their_mean_size": 28.3}}}, {"quantity": "the O 1s shift of the most changed O within 4 Å at charge 0, with the hole, in eV", "methods_and_checks": ["Plane-wave PAW DFT in VASP 6.6.1, with the potentials In_d, Ga_d_GW, Zn, O and H, at 450 eV, in a periodic amorphous cell of about 72 metal atoms, made self-consistent at the one k-point (¼, ¼, ¼). Each run begins with a rough one in PBEsol, which in a charged cell gives a BRMIX warning, as it starts from neutral atoms. Every run is a single point at a structure that r²SCAN relaxed in our DFT code, in a cell that a learned potential had quenched. A defect's structure is a minimum from a search about one site. It needn't be the lowest there, nor its charge the stable one. The cell has one defect for about 100 O, and a uniform background cancels any charge. Its O are matched to the perfect film's by the least movement, which also names any vacant site, and a distance from the defect is from the nearest of that site and its H. r²SCAN and LAK are meta-GGAs, and HSE06 is a screened hybrid. A shift is a core electron's binding energy, as XPS sees it, less its element's mean in the perfect cell. An initial-state shift has no hole, and is that of the depth of r²SCAN's 1s level, for the metals too. A shift with the hole comes from the cost in total energy of taking an electron from one atom's O 1s, In 3d, Ga 2p or Zn 2p shell and out of the cell, while the valence electrons relax, without spin, and the atoms and the other core electrons are held. That cost less the 1s level's depth is set against its mean over eight O, or two atoms of that metal, drawn at random from the perfect cell, and the difference is added to the initial-state shift. A defect's cell is aligned with the perfect one on the levels of the half of the atoms that lie furthest from the defect. The atoms described are any hydroxyl's O, the nearest metal to any H on metal and, where electrons are trapped, the nearby metal or pair of metals whose spheres gain most s electrons in r²SCAN. Beside an H, those must also match the metals that hold the electrons in our DFT code. If that leaves no O or no metal, the most changed one is added, which is that within 4 Å whose 1s level the defect moves most, up or down. In, Ga and Zn count as bonded to O within 2.65, 2.35 and 2.5 Å, and to H within 2.45, 2.2 and 2.25, and H to O within 1.3. An initial-state shift can have the wrong sign beside a defect: in our first 450 or so defects, r²SCAN's hole added 0.4 to 1.0 eV at a hydroxyl, and took 0.3 to 1.0 eV from a metal with trapped electrons, 0.2 ± 0.1 from a hydride's metal and 0.1 ± 0.2 from an O beside a vacancy. Beside a charged defect that was alone, with no free carriers, the shifts would be roughly 0.2 eV higher for each positive charge and lower for each negative one, which can be 100% of them, and that isn't added. The few drawn atoms leave the zero of the shifts with a hole unsure by about 0.04 eV, or 8% of a shift of 0.5 eV. In five defects' cells, a cutoff of 600 eV or four k-points moved r²SCAN's shifts by at most 0.01 eV, or 2% of their mean size. Between gases, such shifts were within about 5% of those of PySCF with all electrons, though each metal had only two or three gases. No larger cell was tried, and no second code has repeated a film. Against hydroxyls' measured O 1s shifts in eight crystalline hydroxides and oxyhydroxides, r²SCAN's were 14% (0.16 eV) off on average, mostly too small, which passes our bar of 25%. LAK's and HSE06's were 12% off. In amorphous InGaZnO₄, ZnGa₂O₄ and ZnAl₂O₄, seven separations of O 1s from a metal's line, less the same in that metal's own oxide, were 92% (0.23 eV) off in r²SCAN, which misses that bar, though the sources themselves scatter by 0.1 to 0.3 eV. The shifts of metal–metal bonds in GaSe and InSe had the right sign and were 33% too small, but are too few for a test. No shift at a vacancy or a hydride was checked."], "members": [{"member": "cell 1, site 73, O 133 (InZn3)", "r²SCAN": -0.39, "LAK": -0.42, "HSE06": -0.42}, {"member": "cell 2, site 126, O 80 (In2Zn)", "note": "Its form leaves a lasting rearrangement of the film.", "r²SCAN": -0.81, "LAK": -0.82, "HSE06": -0.85}, {"member": "cell 3, site 109, O 157 (In3Zn)", "r²SCAN": 0.31, "LAK": 0.34, "HSE06": 0.35}, {"member": "cell 4, site 136, O 118 (GaZn2)", "note": "Its form leaves a lasting rearrangement of the film.", "r²SCAN": 0.25, "LAK": 0.25, "HSE06": 0.26}, {"member": "cell 5, site 81, O 150 (GaZn3)", "r²SCAN": 0.18, "LAK": 0.16, "HSE06": 0.16}, {"member": "cell 6, site 116, O 82 (Zn4)", "r²SCAN": 0.15, "LAK": 0.16, "HSE06": 0.14}, {"member": "cell 7, site 108, O 85 (InZn3)", "r²SCAN": 0.16, "LAK": 0.14, "HSE06": 0.15}, {"member": "cell 8, site 133, O 99 (In2Zn2)", "r²SCAN": -0.65, "LAK": -0.67, "HSE06": -0.69}], "agreement": {"margin": 0.05, "all methods": {"on_each_member's_sign": {"agree": 8, "disagree": 0}, "on_each_pair's_order": {"agree": 25, "disagree": 0, "too_close_to_tell": 3}}, "LAK against r²SCAN": {"on_each_member's_sign": {"agree": 8, "disagree": 0}, "on_each_pair's_order": {"agree": 25, "disagree": 0, "too_close_to_tell": 3}, "mean_difference": -0.0075, "mean_absolute_difference_as_percent_of_the_mean_size": 4.8, "mean_absolute_difference_in_changes_between_members_as_percent_of_their_mean_size": 4.6}, "HSE06 against r²SCAN": {"on_each_member's_sign": {"agree": 8, "disagree": 0}, "on_each_pair's_order": {"agree": 25, "disagree": 0, "too_close_to_tell": 3}, "mean_difference": -0.0125, "mean_absolute_difference_as_percent_of_the_mean_size": 6.9, "mean_absolute_difference_in_changes_between_members_as_percent_of_their_mean_size": 6.3}}}, {"quantity": "the O 1s shift of a hydroxyl's O at charge +2, with the hole, in eV", "methods_and_checks": ["Plane-wave PAW DFT in VASP 6.6.1, with the potentials In_d, Ga_d_GW, Zn, O and H, at 450 eV, in a periodic amorphous cell of about 72 metal atoms, made self-consistent at the one k-point (¼, ¼, ¼). Each run begins with a rough one in PBEsol, which in a charged cell gives a BRMIX warning, as it starts from neutral atoms. Every run is a single point at a structure that r²SCAN relaxed in our DFT code, in a cell that a learned potential had quenched. A defect's structure is a minimum from a search about one site. It needn't be the lowest there, nor its charge the stable one. The cell has one defect for about 100 O, and a uniform background cancels any charge. Its O are matched to the perfect film's by the least movement, which also names any vacant site, and a distance from the defect is from the nearest of that site and its H. r²SCAN and LAK are meta-GGAs, and HSE06 is a screened hybrid. A shift is a core electron's binding energy, as XPS sees it, less its element's mean in the perfect cell. An initial-state shift has no hole, and is that of the depth of r²SCAN's 1s level, for the metals too. A shift with the hole comes from the cost in total energy of taking an electron from one atom's O 1s, In 3d, Ga 2p or Zn 2p shell and out of the cell, while the valence electrons relax, without spin, and the atoms and the other core electrons are held. That cost less the 1s level's depth is set against its mean over eight O, or two atoms of that metal, drawn at random from the perfect cell, and the difference is added to the initial-state shift. A defect's cell is aligned with the perfect one on the levels of the half of the atoms that lie furthest from the defect. The atoms described are any hydroxyl's O, the nearest metal to any H on metal and, where electrons are trapped, the nearby metal or pair of metals whose spheres gain most s electrons in r²SCAN. Beside an H, those must also match the metals that hold the electrons in our DFT code. If that leaves no O or no metal, the most changed one is added, which is that within 4 Å whose 1s level the defect moves most, up or down. In, Ga and Zn count as bonded to O within 2.65, 2.35 and 2.5 Å, and to H within 2.45, 2.2 and 2.25, and H to O within 1.3. An initial-state shift can have the wrong sign beside a defect: in our first 450 or so defects, r²SCAN's hole added 0.4 to 1.0 eV at a hydroxyl, and took 0.3 to 1.0 eV from a metal with trapped electrons, 0.2 ± 0.1 from a hydride's metal and 0.1 ± 0.2 from an O beside a vacancy. Beside a charged defect that was alone, with no free carriers, the shifts would be roughly 0.2 eV higher for each positive charge and lower for each negative one, which can be 100% of them, and that isn't added. The few drawn atoms leave the zero of the shifts with a hole unsure by about 0.04 eV, or 8% of a shift of 0.5 eV. In five defects' cells, a cutoff of 600 eV or four k-points moved r²SCAN's shifts by at most 0.01 eV, or 2% of their mean size. Between gases, such shifts were within about 5% of those of PySCF with all electrons, though each metal had only two or three gases. No larger cell was tried, and no second code has repeated a film. Against hydroxyls' measured O 1s shifts in eight crystalline hydroxides and oxyhydroxides, r²SCAN's were 14% (0.16 eV) off on average, mostly too small, which passes our bar of 25%. LAK's and HSE06's were 12% off. In amorphous InGaZnO₄, ZnGa₂O₄ and ZnAl₂O₄, seven separations of O 1s from a metal's line, less the same in that metal's own oxide, were 92% (0.23 eV) off in r²SCAN, which misses that bar, though the sources themselves scatter by 0.1 to 0.3 eV. The shifts of metal–metal bonds in GaSe and InSe had the right sign and were 33% too small, but are too few for a test. No shift at a vacancy or a hydride was checked."], "members": [{"member": "cell 1, site 73, O 81 (InZn2)", "r²SCAN": 1.98, "LAK": 2.14, "HSE06": 2.05}, {"member": "cell 2, site 126, O 80 (InZn)", "r²SCAN": 1.29, "LAK": 1.49, "HSE06": 1.3}, {"member": "cell 3, site 109, O 74 (GaZn)", "r²SCAN": 1.45, "LAK": 1.6, "HSE06": 1.48}, {"member": "cell 4, site 136, O 151 (GaZn2)", "note": "Its form leaves a lasting rearrangement of the film.", "r²SCAN": 1.79, "LAK": 1.92, "HSE06": 1.83}, {"member": "cell 5, site 81, O 159 (InZn2)", "r²SCAN": 1.91, "LAK": 2.04, "HSE06": 1.94}, {"member": "cell 6, site 116, O 91 (InZn2)", "r²SCAN": 1.93, "LAK": 2.07, "HSE06": 1.96}, {"member": "cell 7, site 108, O 143 (In2)", "r²SCAN": 1.12, "LAK": 1.3, "HSE06": 1.16}, {"member": "cell 8, site 133, O 82 (InZn2)", "r²SCAN": 1.7, "LAK": 1.82, "HSE06": 1.72}], "agreement": {"margin": 0.05, "all methods": {"on_each_member's_sign": {"agree": 8, "disagree": 0}, "on_each_pair's_order": {"agree": 26, "disagree": 0, "too_close_to_tell": 2}}, "LAK against r²SCAN": {"on_each_member's_sign": {"agree": 8, "disagree": 0}, "on_each_pair's_order": {"agree": 26, "disagree": 0, "too_close_to_tell": 2}, "mean_difference": 0.151, "mean_absolute_difference_as_percent_of_the_mean_size": 9.2, "mean_absolute_difference_in_changes_between_members_as_percent_of_their_mean_size": 8.5}, "HSE06 against r²SCAN": {"on_each_member's_sign": {"agree": 8, "disagree": 0}, "on_each_pair's_order": {"agree": 26, "disagree": 0, "too_close_to_tell": 2}, "mean_difference": 0.0337, "mean_absolute_difference_as_percent_of_the_mean_size": 2.1, "mean_absolute_difference_in_changes_between_members_as_percent_of_their_mean_size": 5.1}}}, {"quantity": "the Zn 2p shift of the nearest metal to an H on metal at charge 0, with the hole, in eV", "methods_and_checks": ["Plane-wave PAW DFT in VASP 6.6.1, with the potentials In_d, Ga_d_GW, Zn, O and H, at 450 eV, in a periodic amorphous cell of about 72 metal atoms, made self-consistent at the one k-point (¼, ¼, ¼). Each run begins with a rough one in PBEsol, which in a charged cell gives a BRMIX warning, as it starts from neutral atoms. Every run is a single point at a structure that r²SCAN relaxed in our DFT code, in a cell that a learned potential had quenched. A defect's structure is a minimum from a search about one site. It needn't be the lowest there, nor its charge the stable one. The cell has one defect for about 100 O, and a uniform background cancels any charge. Its O are matched to the perfect film's by the least movement, which also names any vacant site, and a distance from the defect is from the nearest of that site and its H. r²SCAN and LAK are meta-GGAs, and HSE06 is a screened hybrid. A shift is a core electron's binding energy, as XPS sees it, less its element's mean in the perfect cell. An initial-state shift has no hole, and is that of the depth of r²SCAN's 1s level, for the metals too. A shift with the hole comes from the cost in total energy of taking an electron from one atom's O 1s, In 3d, Ga 2p or Zn 2p shell and out of the cell, while the valence electrons relax, without spin, and the atoms and the other core electrons are held. That cost less the 1s level's depth is set against its mean over eight O, or two atoms of that metal, drawn at random from the perfect cell, and the difference is added to the initial-state shift. A defect's cell is aligned with the perfect one on the levels of the half of the atoms that lie furthest from the defect. The atoms described are any hydroxyl's O, the nearest metal to any H on metal and, where electrons are trapped, the nearby metal or pair of metals whose spheres gain most s electrons in r²SCAN. Beside an H, those must also match the metals that hold the electrons in our DFT code. If that leaves no O or no metal, the most changed one is added, which is that within 4 Å whose 1s level the defect moves most, up or down. In, Ga and Zn count as bonded to O within 2.65, 2.35 and 2.5 Å, and to H within 2.45, 2.2 and 2.25, and H to O within 1.3. An initial-state shift can have the wrong sign beside a defect: in our first 450 or so defects, r²SCAN's hole added 0.4 to 1.0 eV at a hydroxyl, and took 0.3 to 1.0 eV from a metal with trapped electrons, 0.2 ± 0.1 from a hydride's metal and 0.1 ± 0.2 from an O beside a vacancy. Beside a charged defect that was alone, with no free carriers, the shifts would be roughly 0.2 eV higher for each positive charge and lower for each negative one, which can be 100% of them, and that isn't added. The few drawn atoms leave the zero of the shifts with a hole unsure by about 0.04 eV, or 8% of a shift of 0.5 eV. In five defects' cells, a cutoff of 600 eV or four k-points moved r²SCAN's shifts by at most 0.01 eV, or 2% of their mean size. Between gases, such shifts were within about 5% of those of PySCF with all electrons, though each metal had only two or three gases. No larger cell was tried, and no second code has repeated a film. Against hydroxyls' measured O 1s shifts in eight crystalline hydroxides and oxyhydroxides, r²SCAN's were 14% (0.16 eV) off on average, mostly too small, which passes our bar of 25%. LAK's and HSE06's were 12% off. In amorphous InGaZnO₄, ZnGa₂O₄ and ZnAl₂O₄, seven separations of O 1s from a metal's line, less the same in that metal's own oxide, were 92% (0.23 eV) off in r²SCAN, which misses that bar, though the sources themselves scatter by 0.1 to 0.3 eV. The shifts of metal–metal bonds in GaSe and InSe had the right sign and were 33% too small, but are too few for a test. No shift at a vacancy or a hydride was checked."], "members": [{"member": "cell 1, site 73, Zn 65 (3 O and 1 H)", "r²SCAN": -0.15, "LAK": -0.2, "HSE06": -0.14}, {"member": "cell 2, site 126, Zn 58 (3 O and 1 H)", "note": "Its form leaves a lasting rearrangement of the film.", "r²SCAN": 0.48, "LAK": 0.44, "HSE06": 0.51}, {"member": "cell 3, site 109, Zn 50 (3 O and 2 H)", "r²SCAN": -0.56, "LAK": -0.67, "HSE06": -0.57}, {"member": "cell 5, site 81, Zn 65 (3 O and 1 H)", "r²SCAN": 0.21, "LAK": 0.17, "HSE06": 0.17}, {"member": "cell 6, site 116, Zn 65 (4 O and 1 H)", "r²SCAN": 0.29, "LAK": 0.35, "HSE06": 0.3}, {"member": "cell 7, site 108, Zn 58 (3 O and 1 H)", "r²SCAN": 0.07, "LAK": 0.03, "HSE06": 0.06}, {"member": "cell 8, site 133, Zn 65 (3 O and 1 H)", "r²SCAN": 0.27, "LAK": 0.21, "HSE06": 0.25}], "agreement": {"margin": 0.05, "all methods": {"on_each_member's_sign": {"agree": 6, "disagree": 0, "too_close_to_tell": 1}, "on_each_pair's_order": {"agree": 19, "disagree": 0, "too_close_to_tell": 2}}, "LAK against r²SCAN": {"on_each_member's_sign": {"agree": 6, "disagree": 0, "too_close_to_tell": 1}, "on_each_pair's_order": {"agree": 19, "disagree": 0, "too_close_to_tell": 2}, "mean_difference": -0.04, "mean_absolute_difference_as_percent_of_the_mean_size": 19.7, "mean_absolute_difference_in_changes_between_members_as_percent_of_their_mean_size": 13.3}, "HSE06 against r²SCAN": {"on_each_member's_sign": {"agree": 7, "disagree": 0}, "on_each_pair's_order": {"agree": 20, "disagree": 0, "too_close_to_tell": 1}, "mean_difference": -0.00429, "mean_absolute_difference_as_percent_of_the_mean_size": 6.4, "mean_absolute_difference_in_changes_between_members_as_percent_of_their_mean_size": 6.9}}}, {"quantity": "the Zn 2p shift of the nearest metal to an H on metal at charge +2, with the hole, in eV", "methods_and_checks": ["Plane-wave PAW DFT in VASP 6.6.1, with the potentials In_d, Ga_d_GW, Zn, O and H, at 450 eV, in a periodic amorphous cell of about 72 metal atoms, made self-consistent at the one k-point (¼, ¼, ¼). Each run begins with a rough one in PBEsol, which in a charged cell gives a BRMIX warning, as it starts from neutral atoms. Every run is a single point at a structure that r²SCAN relaxed in our DFT code, in a cell that a learned potential had quenched. A defect's structure is a minimum from a search about one site. It needn't be the lowest there, nor its charge the stable one. The cell has one defect for about 100 O, and a uniform background cancels any charge. Its O are matched to the perfect film's by the least movement, which also names any vacant site, and a distance from the defect is from the nearest of that site and its H. r²SCAN and LAK are meta-GGAs, and HSE06 is a screened hybrid. A shift is a core electron's binding energy, as XPS sees it, less its element's mean in the perfect cell. An initial-state shift has no hole, and is that of the depth of r²SCAN's 1s level, for the metals too. A shift with the hole comes from the cost in total energy of taking an electron from one atom's O 1s, In 3d, Ga 2p or Zn 2p shell and out of the cell, while the valence electrons relax, without spin, and the atoms and the other core electrons are held. That cost less the 1s level's depth is set against its mean over eight O, or two atoms of that metal, drawn at random from the perfect cell, and the difference is added to the initial-state shift. A defect's cell is aligned with the perfect one on the levels of the half of the atoms that lie furthest from the defect. The atoms described are any hydroxyl's O, the nearest metal to any H on metal and, where electrons are trapped, the nearby metal or pair of metals whose spheres gain most s electrons in r²SCAN. Beside an H, those must also match the metals that hold the electrons in our DFT code. If that leaves no O or no metal, the most changed one is added, which is that within 4 Å whose 1s level the defect moves most, up or down. In, Ga and Zn count as bonded to O within 2.65, 2.35 and 2.5 Å, and to H within 2.45, 2.2 and 2.25, and H to O within 1.3. An initial-state shift can have the wrong sign beside a defect: in our first 450 or so defects, r²SCAN's hole added 0.4 to 1.0 eV at a hydroxyl, and took 0.3 to 1.0 eV from a metal with trapped electrons, 0.2 ± 0.1 from a hydride's metal and 0.1 ± 0.2 from an O beside a vacancy. Beside a charged defect that was alone, with no free carriers, the shifts would be roughly 0.2 eV higher for each positive charge and lower for each negative one, which can be 100% of them, and that isn't added. The few drawn atoms leave the zero of the shifts with a hole unsure by about 0.04 eV, or 8% of a shift of 0.5 eV. In five defects' cells, a cutoff of 600 eV or four k-points moved r²SCAN's shifts by at most 0.01 eV, or 2% of their mean size. Between gases, such shifts were within about 5% of those of PySCF with all electrons, though each metal had only two or three gases. No larger cell was tried, and no second code has repeated a film. Against hydroxyls' measured O 1s shifts in eight crystalline hydroxides and oxyhydroxides, r²SCAN's were 14% (0.16 eV) off on average, mostly too small, which passes our bar of 25%. LAK's and HSE06's were 12% off. In amorphous InGaZnO₄, ZnGa₂O₄ and ZnAl₂O₄, seven separations of O 1s from a metal's line, less the same in that metal's own oxide, were 92% (0.23 eV) off in r²SCAN, which misses that bar, though the sources themselves scatter by 0.1 to 0.3 eV. The shifts of metal–metal bonds in GaSe and InSe had the right sign and were 33% too small, but are too few for a test. No shift at a vacancy or a hydride was checked."], "members": [{"member": "cell 2, site 126, Zn 58 (3 O and 1 H)", "r²SCAN": 0.59, "LAK": 0.57, "HSE06": 0.63}, {"member": "cell 3, site 109, Zn 50 (3 O and 1 H)", "r²SCAN": 0.01, "LAK": -0.04, "HSE06": 0.02}, {"member": "cell 4, site 136, Zn 46 (3 O and 1 H)", "note": "Its form leaves a lasting rearrangement of the film.", "r²SCAN": 0.5, "LAK": 0.45, "HSE06": 0.55}, {"member": "cell 5, site 81, Zn 38 (3 O and 1 H)", "r²SCAN": 0.5, "LAK": 0.46, "HSE06": 0.49}, {"member": "cell 6, site 116, Zn 38 (3 O and 1 H)", "r²SCAN": 0.44, "LAK": 0.41, "HSE06": 0.46}, {"member": "cell 8, site 133, Zn 65 (3 O and 1 H)", "r²SCAN": 0.42, "LAK": 0.36, "HSE06": 0.41}], "agreement": {"margin": 0.05, "all methods": {"on_each_member's_sign": {"agree": 5, "disagree": 0, "too_close_to_tell": 1}, "on_each_pair's_order": {"agree": 11, "disagree": 0, "too_close_to_tell": 4}}, "LAK against r²SCAN": {"on_each_member's_sign": {"agree": 5, "disagree": 0, "too_close_to_tell": 1}, "on_each_pair's_order": {"agree": 11, "disagree": 0, "too_close_to_tell": 4}, "mean_difference": -0.0417, "mean_absolute_difference_as_percent_of_the_mean_size": 10.2, "mean_absolute_difference_in_changes_between_members_as_percent_of_their_mean_size": 8.4}, "HSE06 against r²SCAN": {"on_each_member's_sign": {"agree": 5, "disagree": 0, "too_close_to_tell": 1}, "on_each_pair's_order": {"agree": 12, "disagree": 0, "too_close_to_tell": 3}, "mean_difference": 0.0167, "mean_absolute_difference_as_percent_of_the_mean_size": 5.7, "mean_absolute_difference_in_changes_between_members_as_percent_of_their_mean_size": 14.4}}}, {"quantity": "the Ga 2p shift of the nearest metal to an H on metal at charge 0, with the hole, in eV", "methods_and_checks": ["Plane-wave PAW DFT in VASP 6.6.1, with the potentials In_d, Ga_d_GW, Zn, O and H, at 450 eV, in a periodic amorphous cell of about 72 metal atoms, made self-consistent at the one k-point (¼, ¼, ¼). Each run begins with a rough one in PBEsol, which in a charged cell gives a BRMIX warning, as it starts from neutral atoms. Every run is a single point at a structure that r²SCAN relaxed in our DFT code, in a cell that a learned potential had quenched. A defect's structure is a minimum from a search about one site. It needn't be the lowest there, nor its charge the stable one. The cell has one defect for about 100 O, and a uniform background cancels any charge. Its O are matched to the perfect film's by the least movement, which also names any vacant site, and a distance from the defect is from the nearest of that site and its H. r²SCAN and LAK are meta-GGAs, and HSE06 is a screened hybrid. A shift is a core electron's binding energy, as XPS sees it, less its element's mean in the perfect cell. An initial-state shift has no hole, and is that of the depth of r²SCAN's 1s level, for the metals too. A shift with the hole comes from the cost in total energy of taking an electron from one atom's O 1s, In 3d, Ga 2p or Zn 2p shell and out of the cell, while the valence electrons relax, without spin, and the atoms and the other core electrons are held. That cost less the 1s level's depth is set against its mean over eight O, or two atoms of that metal, drawn at random from the perfect cell, and the difference is added to the initial-state shift. A defect's cell is aligned with the perfect one on the levels of the half of the atoms that lie furthest from the defect. The atoms described are any hydroxyl's O, the nearest metal to any H on metal and, where electrons are trapped, the nearby metal or pair of metals whose spheres gain most s electrons in r²SCAN. Beside an H, those must also match the metals that hold the electrons in our DFT code. If that leaves no O or no metal, the most changed one is added, which is that within 4 Å whose 1s level the defect moves most, up or down. In, Ga and Zn count as bonded to O within 2.65, 2.35 and 2.5 Å, and to H within 2.45, 2.2 and 2.25, and H to O within 1.3. An initial-state shift can have the wrong sign beside a defect: in our first 450 or so defects, r²SCAN's hole added 0.4 to 1.0 eV at a hydroxyl, and took 0.3 to 1.0 eV from a metal with trapped electrons, 0.2 ± 0.1 from a hydride's metal and 0.1 ± 0.2 from an O beside a vacancy. Beside a charged defect that was alone, with no free carriers, the shifts would be roughly 0.2 eV higher for each positive charge and lower for each negative one, which can be 100% of them, and that isn't added. The few drawn atoms leave the zero of the shifts with a hole unsure by about 0.04 eV, or 8% of a shift of 0.5 eV. In five defects' cells, a cutoff of 600 eV or four k-points moved r²SCAN's shifts by at most 0.01 eV, or 2% of their mean size. Between gases, such shifts were within about 5% of those of PySCF with all electrons, though each metal had only two or three gases. No larger cell was tried, and no second code has repeated a film. Against hydroxyls' measured O 1s shifts in eight crystalline hydroxides and oxyhydroxides, r²SCAN's were 14% (0.16 eV) off on average, mostly too small, which passes our bar of 25%. LAK's and HSE06's were 12% off. In amorphous InGaZnO₄, ZnGa₂O₄ and ZnAl₂O₄, seven separations of O 1s from a metal's line, less the same in that metal's own oxide, were 92% (0.23 eV) off in r²SCAN, which misses that bar, though the sources themselves scatter by 0.1 to 0.3 eV. The shifts of metal–metal bonds in GaSe and InSe had the right sign and were 33% too small, but are too few for a test. No shift at a vacancy or a hydride was checked."], "members": [{"member": "cell 4, site 136, Ga 23 (3 O and 1 H)", "note": "Its form leaves a lasting rearrangement of the film.", "r²SCAN": 0.05, "LAK": 0.04, "HSE06": 0.04}, {"member": "cell 7, site 108, Ga 35 (3 O and 1 H)", "r²SCAN": 0.12, "LAK": 0.13, "HSE06": 0.12}], "agreement": {"margin": 0.05, "all methods": {"on_each_member's_sign": {"agree": 1, "disagree": 0, "too_close_to_tell": 1}, "on_each_pair's_order": {"agree": 1, "disagree": 0}}, "LAK against r²SCAN": {"on_each_member's_sign": {"agree": 1, "disagree": 0, "too_close_to_tell": 1}, "on_each_pair's_order": {"agree": 1, "disagree": 0}, "mean_difference": 0.0, "mean_absolute_difference_as_percent_of_the_mean_size": 11.8, "mean_absolute_difference_in_changes_between_members_as_percent_of_their_mean_size": 28.6}, "HSE06 against r²SCAN": {"on_each_member's_sign": {"agree": 1, "disagree": 0, "too_close_to_tell": 1}, "on_each_pair's_order": {"agree": 1, "disagree": 0}, "mean_difference": -0.005, "mean_absolute_difference_as_percent_of_the_mean_size": 5.9, "mean_absolute_difference_in_changes_between_members_as_percent_of_their_mean_size": 14.3}}}]}